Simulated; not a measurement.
{"material": "amorphous Al oxynitride with 50% N", "nominal_atomic_percent": {"Al": 45.45, "N": 27.27, "O": 27.27}, "how_its_cells_were_made": "The learned potential PET-MAD-S 1.6 cooled 6 melts of about 99 atoms (starting temperature 3400 to 3700 K) at 74 to 82 K/ps, with its pressure corrected to DFT's, to 45% of their starting temperature, and then to 300 K in a few ps. VASP, in r²SCAN+rVV10 without spin, then relaxed each glass's atoms and volume at 0 K. Springs kept the hot anions from pairing. So fast a quench leaves more disorder than a real glass has, and the composition may really crystallise or unmix.", "cell": "Number 2 of 6. One cell's values scatter about the glass's.", "atoms_in_the_cell": {"Al": 45, "N": 27, "O": 27}, "structure": {"method": "A learned potential's quench, last relaxed in r²SCAN+rVV10 by our DFT code.", "cubic_cell_side_angstrom": 10.319, "positions_angstrom": {"Al": [[2.72, 4.41, 2.9], [1.44, 5.4, 0.51], [2.21, 1.74, 4.24], [6.69, 8.42, 4.29], [8.05, 0.07, 5.78], [5.79, 3.66, 2.82], [3.42, 9.98, 6.17], [2.35, 3.28, 8.85], [10.25, 2.4, 6.84], [1.97, 4.35, 5.9], [0.74, 8.52, 0.22], [3.83, 6.68, 4.76], [7.84, 2.92, 5.05], [5.0, 6.67, 2.45], [3.84, 8.02, 8.43], [9.83, 3.95, 2.61], [0.36, 1.0, 9.28], [6.57, 5.61, 5.02], [2.07, 7.51, 2.59], [7.91, 7.47, 7.05], [1.5, 9.41, 7.86], [7.24, 4.58, 7.79], [0.49, 10.27, 5.8], [1.13, 7.37, 5.62], [4.61, 2.59, 7.76], [1.51, 0.02, 1.79], [0.31, 6.8, 8.34], [8.15, 7.26, 10.03], [8.89, 9.65, 8.55], [5.41, 1.19, 5.16], [4.28, 3.52, 0.38], [7.97, 6.24, 2.64], [8.69, 9.95, 1.02], [5.66, 8.98, 0.6], [6.66, 1.06, 2.83], [9.31, 5.39, 5.53], [9.67, 8.59, 3.37], [5.68, 6.12, 9.68], [5.74, 9.83, 7.71], [7.38, 3.53, 0.33], [4.15, 5.2, 7.14], [9.71, 1.12, 3.35], [9.69, 3.81, 9.56], [3.4, 0.43, 9.46], [4.19, 9.58, 3.22]], "N": [[3.84, 2.21, 9.5], [4.76, 9.45, 9.36], [2.74, 9.14, 2.3], [6.68, 10.26, 4.55], [7.56, 9.36, 7.35], [9.51, 9.99, 4.6], [8.05, 3.53, 8.97], [3.72, 0.6, 4.56], [1.79, 9.03, 6.03], [5.39, 7.2, 0.78], [10.22, 9.25, 1.72], [2.46, 6.14, 5.92], [7.74, 4.5, 5.96], [0.6, 2.7, 8.7], [9.7, 8.08, 9.31], [6.25, 2.5, 4.16], [7.25, 6.44, 8.56], [3.26, 6.13, 3.02], [7.38, 7.16, 5.39], [9.9, 6.84, 6.64], [1.11, 1.46, 2.81], [1.64, 10.26, 10.14], [4.94, 7.97, 3.86], [6.35, 5.41, 3.13], [3.06, 3.68, 7.23], [5.31, 1.12, 6.96], [10.3, 0.11, 7.62]], "O": [[4.09, 3.55, 2.16], [1.97, 7.84, 8.6], [1.12, 1.6, 5.69], [5.53, 4.11, 7.73], [6.51, 2.57, 1.56], [8.01, 8.01, 3.0], [0.2, 4.08, 6.11], [0.35, 5.35, 9.41], [2.78, 4.47, 10.19], [5.76, 4.48, 0.1], [1.46, 7.06, 0.95], [8.3, 0.74, 2.28], [9.16, 3.56, 1.0], [8.4, 6.12, 0.98], [2.82, 0.26, 7.78], [0.71, 7.5, 3.84], [2.46, 3.52, 4.38], [5.5, 10.18, 2.0], [9.08, 0.54, 9.88], [1.14, 4.49, 2.03], [4.33, 6.35, 8.5], [4.93, 5.56, 5.59], [7.46, 8.93, 0.23], [9.25, 5.35, 3.62], [4.5, 8.69, 6.87], [8.61, 1.78, 6.2], [9.15, 2.77, 3.78]]}}, "density": {"method": "The volume that VASP's r²SCAN+rVV10 gave after the learned potential's quench.", "known_error": "It was 4% from the measured density (root mean square) in 45 oxide glasses and dense films.", "g_per_cm3": 3.06}, "thermal_conductivity": {"method": "Calculated by the harmonic theory of Allen and Feldman, in r²SCAN+rVV10 without spin, by our plane-wave PAW DFT code. That relaxed the cell's atoms again at its volume, to 0.003 eV/Å, and found its force constants by perturbation theory, at 500 eV and Γ. They were interpolated to 4×4×4 wavevectors, with the long-ranged forces of the Born charges. A mode's diffusivity sums its couplings to the others by the heat flux, and we gave that sum's delta function a Gaussian's standard deviation of 1.7 meV, which is four spacings of the lower half of the modes. The modes have Bose–Einstein statistics, and the structure is frozen at every temperature. Anharmonicity, the long free paths of sound waves, any electrons' heat and a film's interfaces are left out.", "known_error": "It usually reads low, and it failed its check on films. For about 55 bulk oxide glasses at room temperature, it gave a median 0.8 of the measured value, and 0.65 to 1.1 for eight in ten. About a quarter of those were measured as diffusivities, which we multiplied by our own heat capacities. For 19 oxide and nitride films the median was 0.8 too, but that range was 0.5 to 1.6, and it predicted the changes between one laboratory's films no better than assuming none. In–Zn and In–Ga–Zn oxides read 0.45 to 0.75, and no oxide of Hf or Zr could be checked. Other temperatures are nearly unchecked, and the cold values can be much lower still, as Si₃N₄'s was at 100 K.", "cautions": ["Some of these results are doubtful; see the notes after them."], "at_300_k_w_per_m_k": 1.54, "along_x_y_and_z_at_300_k_w_per_m_k": [1.61, 1.45, 1.56], "by_temperature_w_per_m_k": {"100 K": 0.558, "150 K": 0.912, "200 K": 1.19, "250 K": 1.39, "300 K": 1.54, "400 K": 1.73, "500 K": 1.84, "600 K": 1.91}, "notes_on_the_results": {"cautions": ["In this cell, halving or doubling the Gaussian changes the value at 100 K by 16%."]}}, "dielectric_response": {"method": "Perturbation theory in r²SCAN+rVV10 by our DFT code, on a shifted 2×2×2 mesh, with the ions' part from the harmonic modes at Γ. One soft mode can dominate that part in a cell.", "known_error": "These weren't themselves checked against measurements. In 356 oxide cells both constants were a median 2% above those of a method in VASP, whose static constant erred by about 25% against measured oxides. That one was 1.6 to 1.8 times too high for five of nine films with much La or Zr, and only 0.4 to 0.6 of the four highest measured constants, those of Nb₂O₅, SrTa₂O₆, LaLuO₃ and a bismuth borate.", "electronic_dielectric_constant": 3.54, "static_dielectric_constant": 9.31, "mean_born_charges_e": {"Al": 2.63, "N": -2.35, "O": -2.04}}, "run_times": ["r²SCAN+rVV10 relaxation, perturbation theory with a field and Allen–Feldman sums in our DFT code (99 atoms): 286 s on 16 vCPUs (AMD EPYC)."]}